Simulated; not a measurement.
{"formula": "Ca2YSnO", "space_group": "P4/mmm", "property": "relaxed structure and formation energy", "method": {"name": "r²SCAN", "program": "dft", "known_error": "On compounds other than oxides and halides in our tests, it missed measured formation enthalpies by 0.06 eV per atom and volumes by 1.6% on average. Its competing phases and elements may have used any of our builds. Put on one zero, their energies agreed within 0.13 meV per atom in nine of ten, but about one magnetic run in fifty ended in another state."}, "notes": ["A learned potential took the relaxation's first steps, and DFT finished it. No distortion of lower symmetry was looked for, except any that an order of spins or orbitals brings, so the crystal may be unstable against one.", "The values with spin–orbit coupling rest on a further run, with no atom moved. All the others leave it out.", "The hull is built from a list of measured and predicted phases of these elements, in the same method. Most of those were relaxed by a learned potential and then loosely by DFT, which in a few left the potential's cell as it was.", "In our tests the cohesive energies of 22 transition metals missed by 0.4 eV per atom on average, and a compound carries its elements' errors in proportion.", "The states at the Fermi level are averaged over about 0.1 eV.", "Our list of phases has no other structure of this formula, so none was compared."], "values": {"formation_energy_eV_per_atom": -1.675, "energy_above_hull_meV_per_atom": 114, "cohesive_energy_eV_per_atom": 4.55, "band_gap_eV": 0.0, "states_at_fermi_level_per_eV_per_atom": 0.49, "unenhanced_sommerfeld_coefficient_mJ_per_K2_per_mol_of_atoms": 1.15, "density_g_per_cm3": 4.61, "volume_Å3_per_atom": 21.88, "magnetic_order": "none", "formation_energy_with_spin_orbit_eV_per_atom": -1.675, "band_gap_with_spin_orbit_eV": 0.0, "states_at_fermi_level_with_spin_orbit_per_eV_per_atom": 0.49, "dimensions_of_bonding": 3, "is_polar": false, "nearest_neighbours_Å": {"Ca–O": 2.39, "Y–O": 2.39, "Y–Sn": 3.38}, "neighbours": {"Ca": "2 O at 2.39 Å (180° apart), 4 Ca at 3.38 Å, 4 Y at 3.38 Å and 4 Sn at 3.38 Å", "Y": "2 O at 2.39 Å (180° apart), 4 Sn at 3.38 Å and 8 Ca at 3.38 Å", "Sn": "4 Y at 3.38 Å and 8 Ca at 3.38 Å [cuboctahedron]", "O": "4 Ca at 2.39 Å and 2 Y at 2.39 Å [OCa₄Y₂ octahedron]"}, "lowest_mixture_of_other_formulas": [{"formula": "Ca3SnO", "space_group": "Pm-3m", "share_of_atoms": 0.667, "formation_energy_eV_per_atom": -1.807, "structure_is_from": "the Materials Project"}, {"formula": "Y5Sn3", "space_group": "P6_3/mcm", "share_of_atoms": 0.178, "formation_energy_eV_per_atom": -0.866, "structure_is_from": "the Materials Project"}, {"formula": "Y2O3", "space_group": "Ia-3", "share_of_atoms": 0.111, "formation_energy_eV_per_atom": -3.871, "structure_is_from": "the Materials Project"}, {"formula": "Y", "share_of_atoms": 0.044}], "energy_above_that_mixture_meV_per_atom": 114}, "structure": {"cell": {"a": 4.782, "c": 4.783}, "sites": [["Ca", "2e", 0, 0.5, 0.5], ["Y", "1a", 0, 0, 0], ["Sn", "1c", 0.5, 0.5, 0], ["O", "1b", 0, 0, 0.5]], "relaxed_in": "r²SCAN", "before_relaxation": {"source": "a calculated one from the Alexandria database", "space_group": "P4/mmm", "cell": {"a": 4.811, "c": 4.817}, "sites": [["Ca", "2e", 0, 0.5, 0.5], ["Y", "1a", 0, 0, 0], ["Sn", "1c", 0.5, 0.5, 0], ["O", "1b", 0, 0, 0.5]]}}, "notes_on_the_results": {"notes": ["The formation energy is relative to fcc Ca, hcp Y (ferromagnetic in r²SCAN, unlike the real metal; the moments lower that metal by about 40 meV per Y atom), grey Sn and O₂ molecules.", "No lower state came from starting with parallel or opposed spins."]}, "run_times": {"relaxation_and_ground_state": ["The learned potential PET-MAD, first guess at the structure, which DFT may not use (5 atoms): 9 s on 4 vCPUs (AMD EPYC).", "r²SCAN single point, 9 runs: from 7 s (5 atoms, 288 k-points, light settings) to 21 s (10 atoms, 144 k-points, spin-polarised, light settings) on 4 vCPUs (Intel Xeon), summing to 1.9 min.", "r²SCAN relaxation (5 atoms, 320 k-points, 5 steps): 14 s on 4 vCPUs (Intel Xeon).", "r²SCAN single point with band energies (5 atoms, 392 k-points, bands at 193 k-points): 13 s on 4 vCPUs (Intel Xeon).", "r²SCAN single point with density of states (5 atoms, 216 k-points, 1,728-point k-mesh for the density of states): 16 s on 4 vCPUs (Intel Xeon).", "r²SCAN+SOC single point with density of states (5 atoms, 216 k-points, 1,728-point k-mesh for the density of states): 20 s on 16 vCPUs (Intel Xeon).", "Together these used 16 vCPU-minutes."]}}